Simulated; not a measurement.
{"material": "amorphous SiO₂/largely crystalline HfO₂ with an oxide layer of 50% Be and 50% Ti", "family": "dipole layers between amorphous silica and largely crystalline hafnia", "design": {"dopant": "Ti", "codopant": "Be", "share": 50}, "added_cations_1e14_per_cm2": {"Be": 3.63, "Ti": 3.63}, "method": "Learned potentials made this structure. NEP89 quenched the two films, and PET-MAD relaxed them, and then, with every mass set to 25 u, melted the middle of the stack at 5000 K, held it at 3200 K for 4.5 ps, cooled it to 1400 K in 9 ps and then to 100 K, and relaxed it. r²SCAN at 500 eV (PAW, Γ point, dipole correction) then relaxed it for up to 12 steps, towards 0.12 eV/Å. Atoms tagged 0 stayed where the potentials put them, and those tagged 2 moved as one body. The undoped stacks' and crystalline oxides' values were calculated beforehand in the DFT code, with the same PAW files. A threshold shift is the vacuum step of a blank, which is the same stack with a layer of HfO₂, less this stack's.", "check_against_measurements": "This method missed its check: for six elements, differences between mean shifts were 0.32 V off, where 0.25 was allowed and predicting no change gives 0.44. That supports a large change's direction, and not its size. The other quantities are unchecked. No measured shift was compared for Be. Measured with Ti alone, in other stacks: about +0.25 V for 1 nm of its oxide (Maeng et al., Applied Physics Letters 96, 082905, 2010).", "limits": "There is no silicon channel, gate metal or fixed charge, and the layer was put at the interface by hand. The potentials have no explicit long-range electrostatics. PET-MAD's energies favour large dipoles more than r²SCAN's do, so it probably exaggerates differences between layers. The slab's free faces can set its gap. The melt's height is fixed by an assumed volume for each oxide, which the added thickness mostly repeats.", "note": "This is one small glass. Its step scatters from glass to glass by 0.6 to 1.2 V, depending on the layer, so only the mean of many is a prediction. A state's shares are as the DFT code divides it among the atoms, and another division would give other shares.", "zero_of_the_shifts": "The blank only adds HfO₂ to HfO₂, which should shift nothing, yet its vacuum step lies 0.26 ± 0.05 V from that of the stack with no layer, for an unknown cause. So the zero of these shifts is unsure by about that much, and those from the blank were mostly more negative than the measured ones.", "threshold_shift_of_all_cells_V": {"mean": 0.081, "standard_error": 0.068, "cells": 128, "mean_from_the_stack_with_no_layer": 0.345}, "r2SCAN": {"vacuum_step_hafnia_less_silica_eV": -0.936, "slab_gap_eV": 3.183, "highest_filled_state_shares": {"O": 0.95, "Si": 0.0, "Hf": 0.05, "Be": 0.0, "Ti": 0.0}, "lowest_empty_state_shares": {"O": 0.21, "Si": 0.0, "Hf": 0.04, "Be": 0.0, "Ti": 0.74}, "threshold_shift_V": -0.959, "largest_force_left_eV_per_angstrom": 0.114, "dopants": {"Be": {"effective_coordination_number": 3.35, "oxygen_bond_angstrom": 1.59, "share_of_its_oxygens_on_Si": 0.43, "share_of_its_oxygens_on_Hf": 0.71}, "Ti": {"effective_coordination_number": 4.06, "oxygen_bond_angstrom": 1.846, "share_of_its_oxygens_on_Si": 0.06, "share_of_its_oxygens_on_Hf": 0.88}}, "Si_O_Si_bridges": 42, "oxygens_on_one_Si": 12, "O_O_bonds": 0}, "structure_from_the_learned_potentials": {"cell_angstrom": [10.5, 10.5, 28.0], "elements": "O O O O Si Si O Si Si Si Si O O Si O O O O Si O O O Si O O O Si Si O Si Si Si Si O O O O Si O O O Si O Si O O O O Si O O O O O O Si Si O Si O O O O O Si O O O O Si O O Hf O O O O O O O O O O O O O O Hf O Hf O Hf O O Hf O O O O O Hf Hf O Hf O O O O O Hf O Hf Hf Hf O Hf O Hf O Hf O O O O O O Hf Hf Hf O Hf O O O Hf Hf Hf O O O O Hf Hf O Be O O Ti O O Be O O Ti O O Be Be Ti O O O O Ti", "tags": "11100110101111110100100100100100010101110111101110000011010011101010010111211112112221122211221212112121222222211222121212121112221211212112111211111111111111111111", "positions_angstrom": [[10.284, 1.612, 10.257], [7.464, 7.638, 12.53], [0.942, 0.015, 11.963], [1.158, 9.436, 7.1], [10.282, 9.322, 7.907], [4.944, 4.999, 10.508], [6.598, 7.991, 14.854], [3.871, 9.848, 6.415], [0.704, 0.291, 10.359], [7.702, 5.45, 6.366], [3.601, 0.322, 9.279], [2.032, 8.197, 11.978], [10.132, 4.19, 9.556], [6.773, 7.339, 16.432], [2.966, 9.839, 13.86], [0.04, 9.567, 9.501], [6.388, 6.367, 6.167], [6.066, 10.404, 15.202], [8.786, 3.986, 8.759], [4.925, 8.612, 6.245], [1.713, 3.481, 10.677], [4.45, 1.598, 8.736], [5.206, 7.167, 6.928], [6.418, 9.012, 10.3], [5.641, 7.363, 8.493], [8.546, 9.056, 5.327], [0.951, 7.008, 11.784], [4.771, 2.083, 7.223], [7.656, 3.997, 5.632], [0.136, 3.124, 10.737], [1.164, 9.407, 5.489], [3.706, 4.853, 7.823], [9.131, 0.048, 5.73], [4.906, 4.764, 8.908], [3.899, 6.18, 6.887], [7.751, 3.384, 9.884], [9.299, 10.493, 7.359], [6.812, 2.691, 10.959], [4.725, 1.976, 13.931], [5.478, 3.608, 11.15], [9.624, 7.906, 7.446], [8.501, 6.969, 11.483], [1.119, 6.201, 10.422], [6.899, 9.477, 14.118], [4.282, 10.314, 10.67], [0.422, 7.996, 5.08], [6.081, 9.924, 12.75], [8.041, 7.118, 9.937], [6.448, 7.469, 9.863], [3.931, 3.467, 6.991], [6.352, 2.299, 7.091], [4.395, 0.877, 6.18], [0.125, 0.099, 5.023], [2.744, 9.601, 5.23], [2.505, 2.01, 15.857], [1.668, 9.46, 12.948], [9.46, 7.758, 5.81], [8.371, 5.434, 12.019], [7.792, 2.586, 6.437], [8.871, 6.288, 5.59], [7.479, 2.831, 12.469], [5.801, 4.69, 13.877], [5.771, 6.343, 10.843], [8.246, 1.367, 5.447], [5.833, 10.215, 11.178], [8.867, 2.793, 7.648], [2.1, 0.7, 9.682], [2.251, 5.004, 8.522], [7.91, 5.144, 7.972], [2.1, 4.958, 10.141], [3.472, 9.816, 8.002], [0.695, 8.825, 14.152], [3.941, 0.68, 15.306], [0.53, 3.518, 15.052], [1.41, 9.58, 22.974], [2.794, 7.691, 17.415], [3.021, 4.365, 14.617], [5.498, 7.472, 17.364], [3.209, 6.057, 19.248], [6.652, 6.082, 22.977], [9.073, 4.329, 16.908], [1.096, 5.997, 13.03], [1.724, 7.83, 21.157], [9.467, 9.585, 22.924], [9.464, 6.089, 22.932], [9.983, 1.564, 16.8], [8.181, 2.598, 19.364], [5.505, 0.832, 22.546], [4.254, 4.339, 20.964], [8.097, 6.085, 21.455], [8.635, 9.634, 19.332], [4.072, 4.117, 18.742], [4.254, 0.832, 20.959], [6.98, 4.334, 21.161], [1.505, 2.318, 17.743], [6.979, 0.833, 21.161], [2.651, 9.881, 16.373], [4.21, 6.092, 22.922], [5.574, 2.959, 19.066], [9.956, 7.642, 11.725], [5.508, 4.334, 22.549], [5.804, 1.007, 18.849], [6.978, 7.834, 21.164], [7.456, 6.152, 13.939], [1.728, 0.832, 21.157], [9.507, 0.833, 20.971], [9.466, 2.583, 22.926], [6.653, 9.584, 22.977], [1.725, 4.336, 21.152], [2.842, 9.581, 21.441], [4.211, 9.584, 22.914], [9.268, 1.006, 18.698], [4.383, 8.035, 18.87], [0.262, 0.832, 22.552], [9.506, 4.336, 20.972], [5.504, 7.833, 22.55], [7.43, 0.833, 17.637], [0.262, 4.332, 22.553], [9.261, 7.001, 14.498], [0.26, 7.83, 22.555], [5.544, 9.565, 19.152], [1.409, 6.078, 22.975], [2.057, 4.348, 17.564], [1.409, 2.585, 22.968], [8.497, 9.646, 14.15], [1.199, 6.447, 15.961], [9.122, 2.906, 15.659], [2.845, 6.083, 21.444], [8.094, 9.584, 21.453], [4.212, 2.584, 22.913], [9.208, 4.371, 18.891], [6.653, 2.583, 22.973], [8.149, 6.076, 19.343], [2.916, 2.505, 19.168], [8.097, 2.583, 21.452], [2.407, 8.05, 15.396], [2.844, 2.585, 21.439], [3.903, 6.978, 14.867], [0.892, 0.481, 18.514], [9.507, 7.83, 20.971], [4.576, 4.66, 16.884], [0.118, 5.475, 14.585], [9.196, 7.772, 18.764], [4.254, 7.832, 20.961], [9.578, 8.557, 14.238], [0.336, 8.41, 17.799], [0.104, 2.904, 18.95], [6.207, 2.9, 13.889], [10.068, 3.393, 12.176], [3.444, 5.292, 10.98], [2.075, 3.272, 15.056], [8.738, 4.419, 14.188], [6.844, 5.836, 15.862], [4.429, 5.231, 15.199], [7.164, 2.283, 15.349], [6.533, 1.124, 10.756], [6.568, 0.969, 16.294], [8.759, 3.997, 12.594], [1.74, 9.489, 17.972], [8.106, 7.884, 17.123], [2.907, 9.398, 19.341], [0.144, 5.984, 18.748], [4.979, 1.13, 16.99], [1.706, 6.085, 17.866]]}, "structure_after_r2SCAN": {"cell_angstrom": [10.5, 10.5, 28.0], "elements": "O O O O Si Si O Si Si Si Si O O Si O O O O Si O O O Si O O O Si Si O Si Si Si Si O O O O Si O O O Si O Si O O O O Si O O O O O O Si Si O Si O O O O O Si O O O O Si O O Hf O O O O O O O O O O O O O O Hf O Hf O Hf O O Hf O O O O O Hf Hf O Hf O O O O O Hf O Hf Hf Hf O Hf O Hf O Hf O O O O O O Hf Hf Hf O Hf O O O Hf Hf Hf O O O O Hf Hf O Be O O Ti O O Be O O Ti O O Be Be Ti O O O O Ti", "tags": "11100110101111110100100100100100010101110111101110000011010011101010010111211112112221122211221212112121222222211222121212121112221211212112111211111111111111111111", "positions_angstrom": [[10.251, 1.719, 10.272], [7.398, 7.81, 12.534], [0.915, 0.145, 11.924], [1.158, 9.436, 7.1], [10.282, 9.322, 7.907], [4.923, 5.065, 10.516], [6.452, 8.31, 14.894], [3.871, 9.848, 6.415], [0.665, 0.39, 10.323], [7.702, 5.45, 6.366], [3.554, 0.354, 9.265], [1.958, 8.317, 12.09], [10.104, 4.272, 9.574], [6.532, 7.716, 16.5], [2.812, 10.064, 13.964], [0.019, 9.632, 9.496], [6.388, 6.367, 6.167], [5.908, 10.747, 15.231], [8.786, 3.986, 8.759], [4.925, 8.612, 6.245], [1.654, 3.589, 10.741], [4.45, 1.598, 8.736], [5.206, 7.167, 6.928], [6.31, 9.102, 10.31], [5.641, 7.363, 8.493], [8.546, 9.056, 5.327], [0.9, 7.118, 11.822], [4.771, 2.083, 7.223], [7.656, 3.997, 5.632], [0.079, 3.225, 10.794], [1.164, 9.407, 5.489], [3.706, 4.853, 7.823], [9.131, 0.048, 5.73], [4.896, 4.774, 8.925], [3.899, 6.18, 6.887], [7.742, 3.415, 9.902], [9.299, 10.493, 7.359], [6.814, 2.777, 11.021], [4.458, 2.291, 13.958], [5.466, 3.697, 11.214], [9.624, 7.906, 7.446], [8.436, 7.094, 11.516], [1.144, 6.32, 10.455], [6.746, 9.795, 14.193], [4.199, 10.403, 10.69], [0.422, 7.996, 5.08], [5.947, 10.076, 12.782], [7.99, 7.233, 9.964], [6.396, 7.555, 9.882], [3.931, 3.467, 6.991], [6.352, 2.299, 7.091], [4.395, 0.877, 6.18], [0.125, 0.099, 5.023], [2.744, 9.601, 5.23], [2.373, 2.43, 16.046], [1.572, 9.63, 12.99], [9.46, 7.758, 5.81], [8.262, 5.585, 12.093], [7.792, 2.586, 6.437], [8.871, 6.288, 5.59], [7.419, 2.998, 12.544], [5.657, 4.99, 13.934], [5.73, 6.417, 10.853], [8.246, 1.367, 5.447], [5.75, 10.315, 11.202], [8.867, 2.793, 7.648], [2.047, 0.776, 9.6], [2.251, 5.004, 8.522], [7.91, 5.144, 7.972], [2.072, 5.038, 10.15], [3.472, 9.816, 8.002], [0.533, 9.071, 14.173], [3.749, 1.074, 15.439], [0.383, 3.953, 15.482], [1.031, 10.029, 23.105], [2.596, 8.14, 17.528], [2.894, 4.754, 14.801], [5.316, 7.987, 17.489], [2.82, 6.54, 19.402], [6.274, 6.531, 23.108], [8.522, 4.576, 17.071], [0.966, 6.115, 13.083], [1.346, 8.279, 21.289], [9.089, 10.034, 23.056], [9.085, 6.538, 23.063], [9.822, 1.944, 16.876], [7.744, 2.921, 19.478], [5.126, 1.281, 22.677], [3.876, 4.788, 21.095], [7.718, 6.535, 21.586], [8.307, 10.074, 19.417], [3.675, 4.577, 18.914], [3.876, 1.282, 21.09], [6.601, 4.783, 21.292], [1.139, 2.832, 17.785], [6.6, 1.283, 21.292], [2.438, 10.309, 16.471], [3.832, 6.541, 23.054], [5.152, 3.357, 19.181], [9.907, 7.738, 11.715], [5.13, 4.783, 22.68], [5.752, 1.538, 18.896], [6.6, 8.283, 21.295], [7.316, 6.421, 14.006], [1.349, 1.281, 21.288], [9.128, 1.283, 21.102], [9.088, 3.033, 23.057], [6.274, 10.033, 23.108], [1.346, 4.785, 21.283], [2.464, 10.031, 21.572], [3.833, 10.034, 23.045], [9.032, 1.428, 18.794], [4.143, 8.544, 18.999], [-0.117, 1.281, 22.683], [9.127, 4.785, 21.103], [5.125, 8.282, 22.681], [7.325, 1.311, 17.568], [-0.116, 4.782, 22.684], [9.106, 7.282, 14.583], [-0.119, 8.28, 22.687], [5.218, 10.143, 19.214], [1.03, 6.528, 23.106], [1.77, 4.854, 17.709], [1.03, 3.035, 23.1], [8.349, 9.932, 14.188], [1.004, 6.901, 16.058], [8.815, 3.238, 15.791], [2.466, 6.533, 21.575], [7.716, 10.033, 21.584], [3.833, 3.034, 23.044], [8.778, 4.791, 19.014], [6.274, 3.032, 23.104], [7.774, 6.533, 19.478], [2.478, 3.006, 19.302], [7.718, 3.032, 21.583], [2.278, 8.445, 15.516], [2.465, 3.034, 21.57], [3.773, 7.352, 15.032], [0.644, 0.943, 18.622], [9.128, 8.28, 21.102], [4.323, 5.184, 17.112], [0.007, 5.812, 14.706], [8.885, 8.187, 18.885], [3.875, 8.281, 21.092], [9.423, 8.835, 14.289], [0.142, 8.765, 18.071], [-0.315, 3.339, 19.018], [5.952, 3.199, 13.811], [9.97, 3.525, 12.212], [3.424, 5.353, 10.976], [1.946, 3.705, 15.297], [8.676, 4.695, 14.281], [6.518, 6.2, 15.919], [4.324, 5.626, 15.393], [6.902, 2.647, 15.301], [6.492, 1.218, 10.817], [6.369, 1.364, 16.285], [8.69, 4.18, 12.682], [1.485, 9.952, 18.083], [7.917, 8.187, 17.165], [2.605, 9.831, 19.469], [-0.266, 6.348, 18.768], [4.881, 1.568, 17.01], [1.382, 6.59, 18.004]]}, "run_times": ["melt and quench of 2 cells with the learned potential PET-MAD, 64 runs (164 atoms): 2,217 to 6,527 s each on 4 vCPUs (AMD EPYC, Intel Xeon).", "r²SCAN relaxation, 128 runs (164 atoms): 104 to 839 s each on 16 vCPUs (AMD EPYC, Intel Xeon).", "HSE06 single point, 4 runs (164 atoms): 380 to 562 s each on 16 vCPUs (AMD EPYC)."]}